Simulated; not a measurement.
{"formula": "MgVRh2", "space_group": "Fm-3m", "property": "magnetic ground state among collinear orders", "method": {"name": "r²SCAN", "program": "dft", "known_error": "On metals of V to Ni other than oxides and halides in our tests, it told rightly whether a magnet has a net moment or is an antiferromagnet in 82 of 96, made strong magnets' net moments 14% too large on average, and gave moments to 13 of 22 that have no magnetic order. Its competing phases and elements may have used any of our builds. Put on one zero, their energies agreed within 0.13 meV per atom in nine of ten, but about one magnetic run in fifty ended in another state."}, "notes": ["The moments are spins alone, and a site's is that within a sphere whose radius is about 0.4 of its atom's shortest bond.", "Plain r²SCAN's moments in the antiferromagnetic metals that we tested were about right where the measured ones are large, but 1 to 2 μB too high where those are about 2 μB or less. Plain r²SCAN also gives moments, small or large, to many metals that have no magnetic order."], "caution": "Some of these results are doubtful; see the notes after them.", "structure": {"cell": {"a": 6.082}, "sites": [["Mg", "4a", 0, 0, 0], ["V", "4b", 0.5, 0.5, 0.5], ["Rh", "8c", 0.25, 0.25, 0.25]], "relaxed_in": "r²SCAN", "starting_structure": "a calculated one from the Materials Project"}, "values": {"magnetic_order": "antiferromagnetic", "kind_of_order_is_decided_in_this_method": true, "net_moment_μB_per_formula_unit": 0.0, "site_moments_μB": {"V": [1.16, -1.16]}, "list_of_orders": [{"order": "parallel spins (0.8 μB on V)", "energy_meV_per_magnetic_atom": 0}, {"order": "the ground state's order (spins opposed in 2/3 of the V–V pairs at 4.29 Å and 1/3 at 6.07 Å)", "energy_meV_per_magnetic_atom": 1.1}, {"order": "spins opposed in half of the V–V pairs at 4.29 Å and all at 6.07 Å", "energy_meV_per_magnetic_atom": 11.2}, {"order": "spins opposed in 2/3 of the V–V pairs at 4.29 Å and none at 6.07 Å", "energy_meV_per_magnetic_atom": 24}]}, "ground_state": {"method": "r²SCAN", "program": "dft", "energy_above_hull_meV_per_atom": 63}, "notes_on_the_results": {"notes": ["By their coarse meshes of k-points, the list's energies can be several meV off.", "Another structure of this formula, one from Alexandria in space group P4/mmm, lies 44 meV per atom below the crystal.", "Spins are opposed in 2/3 of the V–V pairs at 4.30 Å and in 1/3 at 6.08 Å.", "This is the lowest state found from five collinear starts. The list's distances and energies, per V, are from rougher runs with fewer k-points, on the structure relaxed from parallel spins. With the two compared states relaxed and with the full k-points, this state lies 6.4 meV per V below parallel spins. The list leaves out the state without moments, which lies at +60.", "By our own fit to the orders' energies, the couplings compete. So a non-collinear order, which this search leaves out, is likely to be lower.", "In its magnetic order, a distortion strains the crystal by up to 1.5%, which is averaged out in the structure that is given."]}}